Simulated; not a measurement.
{"material": "Ca(001) on TaN(10−10) (tungsten carbide structure)", "family": "metal films on ceramics with which they would react", "design": {"metal": "Ca(001)", "substrate": "theta-TaN(10-10)"}, "interface": "Ca(001) on TaN(10−10) (tungsten carbide structure)", "metal_structure": "fcc", "model": "A clean film on a clean face, at 0 K. It is strained to a common cell with at least six of its atoms to a layer, and never to a smaller one or a multiple of that, even where the two lattices match, so it usually meets the face at many different sites. The work of adhesion is the work to part them, or twice the metal's surface energy if that is less. The contact angle follows from it by the Young–Dupré equation.", "method": "r²SCAN+rVV10 with PAW at 450 eV, in the DFT code. The learned potential PET-MAD searched for the face's reconstruction and the film's placing, and DFT relaxed the lowest that it found, with the ceramic's lower half held and the film's outer layers rigid. There is no dipole correction. Each material's crystal and surface energy, and an insulator's band edges, were calculated once beforehand, and aren't among this design's timed runs.", "check_against_measurements": {"summary": "This method failed its check. On 45 pairs that would react, changes in the work of adhesion were 1.3 J/m² from those of liquid drops, mostly read at second hand, where 0.45 was allowed and predicting none gives 0.94. Under half of the large changes had the right sign. The drops' works were divided by 0.78, for temperature. A real drop lies on the products of its reaction, while this film lies on the unreacted crystal. The angle was not scored, and the height and any barrier are unchecked.", "properties": {}}, "work_of_adhesion_J_per_m2": 1.1, "work_to_part_J_per_m2": 1.83, "work_to_part_before_sides_relax_J_per_m2": 2.19, "work_to_part_by_PET_MAD_J_per_m2": 1.69, "given_back_as_sides_relax_J_per_m2": {"film": 0.04, "ceramic": 0.32}, "contact_angle_degrees": 0, "metal_surface_energy_J_per_m2": 0.55, "ceramic_surface_energy_mean_of_both_faces_J_per_m2": 2.44, "first_layer_above_highest_ceramic_atom_angstrom": 2.16, "first_layer_to_nearest_ceramic_atom": {"Ca–Ta": {"least_angstrom": 3.05, "mean_angstrom": 3.22, "film_atoms": 7, "film_atoms_near_the_least": 6, "near_means_within_angstrom": 0.35}, "Ca–N": {"least_angstrom": 2.32, "mean_angstrom": 2.43, "film_atoms": 7, "film_atoms_near_the_least": 7, "near_means_within_angstrom": 0.35}}, "in_the_top_angstrom_of_a_cell_of_the_bare_face": "1 N and 1 Ta", "area_angstrom2": 109.7, "film_principal_strains": [0.0543, -0.0343], "angle_as_laid_between_film_shortest_in_plane_bond_and_face_shortest_repeat_degrees": 5.8, "k_mesh": [3, 2, 1], "crystals": ["TaN is indexed in P-6m2, with a = 2.930 Å, c = 2.880 Å, as DFT relaxed it. It started from the Crystallography Open Database's entry 1538016, which PET-MAD relaxed first."], "structure_relaxed_by_PET_MAD": {"cell_angstrom": [[-2.93, -8.64, 0.0], [11.719, -2.88, 0.0], [0.0, 0.0, 30.257]], "elements": ["Ta", "Ta", "Ta", "Ta", "Ta", "Ta", "Ta", "Ta", "Ta", "Ta", "Ta", "Ta", "Ta", "N", "N", "N", "N", "N", "N", "N", "N", "N", "N", "N", "N", "N", "Ta", "Ta", "Ta", "Ta", "Ta", "Ta", "Ta", "Ta", "Ta", "Ta", "Ta", "Ta", "Ta", "N", "N", "N", "N", "N", "N", "N", "N", "N", "N", "N", "N", "N", "Ta", "Ta", "Ta", "Ta", "Ta", "Ta", "Ta", "Ta", "Ta", "Ta", "Ta", "Ta", "Ta", "N", "N", "N", "N", "N", "N", "N", "N", "N", "N", "N", "N", "N", "Ta", "Ta", "Ta", "Ta", "Ta", "Ta", "Ta", "Ta", "Ta", "Ta", "Ta", "Ta", "Ta", "N", "N", "N", "N", "N", "N", "N", "N", "N", "N", "N", "N", "N", "Ca", "Ca", "Ca", "Ca", "Ca", "Ca", "Ca", "Ca", "Ca", "Ca", "Ca", "Ca", "Ca", "Ca", "Ca", "Ca", "Ca", "Ca", "Ca", "Ca", "Ca", "Ca", "Ca", "Ca", "Ca", "Ca", "Ca", "Ca"], "positions_angstrom": [[7.301, -10.097, 5.958], [4.371, -10.097, 5.958], [4.371, -1.457, 5.958], [1.441, -1.457, 5.958], [7.301, -7.217, 5.958], [4.371, -7.217, 5.958], [1.441, -7.217, 5.958], [-1.488, -7.217, 5.958], [7.301, -4.337, 5.958], [4.371, -4.337, 5.958], [1.441, -4.337, 5.958], [10.231, -7.217, 5.958], [10.231, -4.337, 5.958], [8.764, -8.658, 5.5], [5.835, -8.658, 5.5], [2.905, -8.658, 5.5], [-0.025, -8.658, 5.5], [8.764, -5.778, 5.5], [5.835, -5.778, 5.5], [2.905, -5.778, 5.5], [-0.025, -5.778, 5.5], [8.764, -2.898, 5.5], [5.835, -2.898, 5.5], [2.905, -2.898, 5.5], [-0.025, -2.898, 5.5], [11.694, -2.898, 5.5], [8.79, -8.641, 8.303], [5.86, -8.641, 8.303], [2.93, -8.641, 8.303], [0.0, -8.641, 8.303], [8.79, -5.761, 8.303], [5.86, -5.761, 8.303], [2.93, -5.761, 8.303], [0.0, -5.761, 8.303], [8.79, -2.881, 8.303], [5.86, -2.881, 8.303], [2.93, -2.881, 8.303], [0.0, -2.881, 8.303], [0.0, -0.001, 8.303], [7.325, -7.2, 9.175], [4.395, -7.2, 9.175], [1.465, -7.2, 9.175], [-1.465, -7.2, 9.175], [7.325, -4.32, 9.175], [4.395, -4.32, 9.175], [1.465, -4.32, 9.175], [-1.465, -4.32, 9.175], [4.395, -10.08, 9.175], [4.395, -1.44, 9.175], [1.465, -1.44, 9.175], [10.254, -4.32, 9.175], [7.325, -10.08, 9.175], [7.322, -8.632, 10.842], [4.392, -8.636, 10.863], [1.472, -8.644, 10.862], [-1.459, -8.648, 10.841], [7.33, -5.753, 10.87], [4.398, -5.756, 10.872], [1.471, -5.76, 10.864], [-1.458, -5.756, 10.842], [7.322, -2.88, 10.866], [4.395, -2.883, 10.872], [1.463, -2.886, 10.869], [10.256, -5.76, 10.87], [10.25, -2.883, 10.844], [8.797, -7.186, 11.689], [5.864, -7.184, 11.702], [2.932, -7.194, 11.715], [0.008, -7.203, 11.675], [8.792, -4.321, 11.707], [5.864, -4.318, 11.72], [2.93, -4.325, 11.72], [0.002, -4.321, 11.706], [5.856, -10.079, 11.679], [2.932, -10.088, 11.716], [2.93, -1.459, 11.7], [-0.002, -1.456, 11.688], [8.792, -10.081, 11.641], [8.805, -8.658, 13.343], [5.901, -8.641, 13.391], [2.929, -8.639, 13.445], [-0.04, -8.637, 13.386], [8.805, -5.759, 13.462], [5.872, -5.766, 13.455], [2.919, -5.776, 13.462], [-0.019, -5.784, 13.399], [8.815, -2.854, 13.404], [5.874, -2.862, 13.462], [2.922, -2.871, 13.454], [-0.008, -2.877, 13.46], [-0.01, 0.022, 13.341], [7.354, -7.215, 14.167], [4.412, -7.205, 14.184], [1.431, -7.224, 14.186], [-1.488, -7.213, 14.083], [7.333, -4.312, 14.178], [4.396, -4.32, 14.156], [1.463, -4.329, 14.18], [-1.466, -4.361, 14.217], [4.429, -10.059, 14.191], [4.378, -1.435, 14.184], [1.438, -1.423, 14.166], [10.264, -4.282, 14.211], [7.353, -10.066, 14.087], [5.198, -12.499, 16.332], [4.733, -8.455, 16.236], [1.442, -12.958, 16.429], [8.966, -12.295, 16.193], [8.562, -7.877, 16.2], [12.812, -11.695, 16.23], [9.378, -16.287, 16.312], [3.544, -14.82, 19.193], [3.114, -10.675, 19.21], [2.688, -6.6, 19.207], [7.296, -14.399, 19.188], [6.894, -10.265, 19.185], [11.048, -13.979, 19.189], [10.631, -9.896, 19.183], [5.206, -12.547, 21.983], [4.788, -8.433, 21.983], [1.439, -12.958, 21.983], [8.973, -12.136, 21.983], [8.555, -8.021, 21.983], [12.74, -11.724, 21.983], [9.392, -16.25, 21.983], [3.532, -14.81, 24.757], [3.114, -10.696, 24.757], [2.695, -6.581, 24.757], [7.299, -14.398, 24.757], [6.88, -10.284, 24.757], [11.066, -13.987, 24.757], [10.647, -9.873, 24.757]]}, "structure_relaxed_by_DFT": {"cell_angstrom": [[-2.93, -8.64, 0.0], [11.719, -2.88, 0.0], [0.0, 0.0, 30.257]], "elements": ["Ta", "Ta", "Ta", "Ta", "Ta", "Ta", "Ta", "Ta", "Ta", "Ta", "Ta", "Ta", "Ta", "N", "N", "N", "N", "N", "N", "N", "N", "N", "N", "N", "N", "N", "Ta", "Ta", "Ta", "Ta", "Ta", "Ta", "Ta", "Ta", "Ta", "Ta", "Ta", "Ta", "Ta", "N", "N", "N", "N", "N", "N", "N", "N", "N", "N", "N", "N", "N", "Ta", "Ta", "Ta", "Ta", "Ta", "Ta", "Ta", "Ta", "Ta", "Ta", "Ta", "Ta", "Ta", "N", "N", "N", "N", "N", "N", "N", "N", "N", "N", "N", "N", "N", "Ta", "Ta", "Ta", "Ta", "Ta", "Ta", "Ta", "Ta", "Ta", "Ta", "Ta", "Ta", "Ta", "N", "N", "N", "N", "N", "N", "N", "N", "N", "N", "N", "N", "N", "Ca", "Ca", "Ca", "Ca", "Ca", "Ca", "Ca", "Ca", "Ca", "Ca", "Ca", "Ca", "Ca", "Ca", "Ca", "Ca", "Ca", "Ca", "Ca", "Ca", "Ca", "Ca", "Ca", "Ca", "Ca", "Ca", "Ca", "Ca"], "positions_angstrom": [[7.301, -10.097, 5.958], [4.371, -10.097, 5.958], [4.371, -1.457, 5.958], [1.441, -1.457, 5.958], [7.301, -7.217, 5.958], [4.371, -7.217, 5.958], [1.441, -7.217, 5.958], [-1.488, -7.217, 5.958], [7.301, -4.337, 5.958], [4.371, -4.337, 5.958], [1.441, -4.337, 5.958], [10.231, -7.217, 5.958], [10.231, -4.337, 5.958], [8.764, -8.658, 5.5], [5.835, -8.658, 5.5], [2.905, -8.658, 5.5], [-0.025, -8.658, 5.5], [8.764, -5.778, 5.5], [5.835, -5.778, 5.5], [2.905, -5.778, 5.5], [-0.025, -5.778, 5.5], [8.764, -2.898, 5.5], [5.835, -2.898, 5.5], [2.905, -2.898, 5.5], [-0.025, -2.898, 5.5], [11.694, -2.898, 5.5], [8.79, -8.641, 8.303], [5.86, -8.641, 8.303], [2.93, -8.641, 8.303], [0.0, -8.641, 8.303], [8.79, -5.761, 8.303], [5.86, -5.761, 8.303], [2.93, -5.761, 8.303], [0.0, -5.761, 8.303], [8.79, -2.881, 8.303], [5.86, -2.881, 8.303], [2.93, -2.881, 8.303], [0.0, -2.881, 8.303], [0.0, -0.001, 8.303], [7.325, -7.2, 9.175], [4.395, -7.2, 9.175], [1.465, -7.2, 9.175], [-1.465, -7.2, 9.175], [7.325, -4.32, 9.175], [4.395, -4.32, 9.175], [1.465, -4.32, 9.175], [-1.465, -4.32, 9.175], [4.395, -10.08, 9.175], [4.395, -1.44, 9.175], [1.465, -1.44, 9.175], [10.254, -4.32, 9.175], [7.325, -10.08, 9.175], [7.322, -8.634, 10.836], [4.392, -8.636, 10.857], [1.471, -8.643, 10.856], [-1.46, -8.645, 10.835], [7.325, -5.753, 10.87], [4.397, -5.756, 10.879], [1.474, -5.761, 10.865], [-1.456, -5.758, 10.838], [7.319, -2.879, 10.866], [4.395, -2.884, 10.879], [1.467, -2.886, 10.869], [10.256, -5.759, 10.862], [10.248, -2.88, 10.838], [8.796, -7.186, 11.692], [5.865, -7.182, 11.713], [2.933, -7.193, 11.723], [0.006, -7.203, 11.685], [8.793, -4.316, 11.711], [5.863, -4.316, 11.74], [2.93, -4.322, 11.739], [0.0, -4.322, 11.708], [5.858, -10.076, 11.688], [2.93, -10.086, 11.724], [2.927, -1.456, 11.711], [-0.003, -1.45, 11.691], [8.791, -10.078, 11.651], [8.808, -8.658, 13.335], [5.896, -8.638, 13.376], [2.93, -8.639, 13.408], [-0.032, -8.64, 13.371], [8.809, -5.758, 13.424], [5.876, -5.765, 13.454], [2.922, -5.774, 13.455], [-0.019, -5.786, 13.392], [8.814, -2.852, 13.396], [5.87, -2.864, 13.456], [2.915, -2.872, 13.452], [-0.014, -2.878, 13.419], [-0.01, 0.024, 13.334], [7.374, -7.223, 14.145], [4.422, -7.224, 14.158], [1.437, -7.233, 14.159], [-1.487, -7.219, 14.069], [7.35, -4.303, 14.162], [4.395, -4.319, 14.162], [1.442, -4.336, 14.162], [-1.469, -4.361, 14.173], [4.424, -10.047, 14.163], [4.367, -1.414, 14.157], [1.419, -1.413, 14.145], [10.266, -4.276, 14.176], [7.355, -10.057, 14.074], [5.148, -12.543, 16.384], [4.694, -8.474, 16.27], [1.438, -12.96, 16.484], [8.999, -12.302, 16.264], [8.51, -7.884, 16.271], [12.847, -11.682, 16.267], [9.436, -16.242, 16.376], [3.541, -14.836, 19.209], [3.112, -10.674, 19.226], [2.691, -6.602, 19.224], [7.296, -14.403, 19.192], [6.893, -10.271, 19.186], [11.052, -13.963, 19.207], [10.635, -9.892, 19.183], [5.205, -12.548, 21.989], [4.787, -8.434, 21.989], [1.438, -12.96, 21.989], [8.972, -12.137, 21.989], [8.554, -8.022, 21.989], [12.739, -11.725, 21.989], [9.391, -16.251, 21.989], [3.531, -14.811, 24.763], [3.112, -10.697, 24.763], [2.694, -6.582, 24.763], [7.298, -14.4, 24.763], [6.879, -10.285, 24.763], [11.065, -13.988, 24.763], [10.646, -9.874, 24.763]]}, "work_of_adhesion_is_capped": "The calculated work to part is larger than the metal's own work of cohesion, so the work of adhesion is the latter. The work to part is the interface's, and a margin of under about 0.1 J/m² doesn't settle which would break first.", "notes_on_the_results": {"warnings": ["By PET-MAD's energies of known phases, these two would react, by 0.10 eV an atom. This is their contact before any new phase has grown."]}, "run_times": ["search of a film's placings with PET-MAD (132 atoms): 57 s on 16 vCPUs (AMD EPYC).", "r²SCAN+rVV10 relaxation of a slab, 5 runs (28 to 132 atoms): 28 to 409 s each on 16 vCPUs (Intel Xeon)."]}